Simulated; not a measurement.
{"formula": "SrNpN3", "space_group": "C2/m", "property": "band gap", "method": {"name": "HSE06, without phonons or spin–orbit coupling, but for the values that name the coupling", "program": "dft", "known_error": "In our three tests on gaps that end in an empty f level, HSE06 without spin–orbit coupling lay 0 to 1.1 eV above the measured optical gap."}, "notes": ["The change that spin–orbit coupling makes to the gap is from HSE06 made self-consistent with it.", "The remaining notes are on the crystal's structure and ground state.", "The ground state's two gaps alone don't show whether spin–orbit coupling has inverted the bands."], "structure": {"cell": {"a": 10.182, "b": 5.916, "c": 5.962, "beta": 124.17}, "sites": [["Sr", "4i", 0.2479, 0, 0.7425], ["Np", "2a", 0, 0, 0], ["Np", "2d", 0, 0.5, 0.5], ["N", "4i", 0.219, 0, 0.1649], ["N", "8j", 0.0292, 0.2645, 0.2956]], "relaxed_in": "r²SCAN", "starting_structure": "a calculated one from the Alexandria database"}, "values": {"band_gap_eV": 1.19, "gap_type": "direct", "valence_top_at": "Γ", "conduction_bottom_at": "Γ", "least_direct_gap_eV": 1.19, "band_gap_with_spin_orbit_eV": 0.7, "least_direct_gap_with_spin_orbit_eV": 0.7}, "ground_state": {"method": "r²SCAN", "program": "dft", "energy_above_hull_meV_per_atom": 22, "band_gap_eV": 0.38, "band_gap_with_spin_orbit_eV": 0.2, "magnetic_order": "none"}, "run_times": {"this_property": ["HSE06 single point with band energies, 2 runs (10 atoms, bands at 7 k-points): 2.0 min (105 k-points) and 2.3 min (5×5×5 k-mesh) on 16 vCPUs (AMD EPYC).", "HSE06+SOC single point with band energies, 2 runs (10 atoms, 105 k-points): 9.1 min (bands at 1 k-point) and 9.4 min (bands at 5 k-points) on 16 vCPUs.", "Together these used 6.1 vCPU-hours."]}}